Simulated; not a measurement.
{"formula": "V12IrAl3", "space_group": "Pmmm", "property": "a calculation that gave no result", "of": {"calculation": "small strains"}, "method": {"name": "small strains, for the crystal as relaxed in r²SCAN", "program": "The DFT code for the ground state"}, "caution": "The crystal's structure or ground state is in some doubt; see the notes after the results.", "structure": {"cell": {"a": 4.769, "b": 4.752, "c": 9.585}, "sites": [["V", "2m", 0, 0.2517, 0], ["V", "2n", 0, 0.2439, 0.5], ["V", "2s", 0.5, 0, 0.1187], ["V", "2s", 0.5, 0, 0.3685], ["V", "4x", 0.2548, 0.5, 0.2471], ["Ir", "1f", 0.5, 0.5, 0], ["Al", "1h", 0.5, 0.5, 0.5], ["Al", "2q", 0, 0, 0.2501]], "relaxed_in": "r²SCAN", "starting_structure": "a calculated one from the Alexandria database"}, "ground_state": {"method": "r²SCAN", "program": "dft", "energy_above_hull_meV_per_atom": 66, "magnetic_order": "antiferromagnetic", "kind_of_order_is_decided_in_this_method": false}, "notes_on_the_results": {"notes": ["A strained cell's electrons did not reach self-consistency.", "The remaining notes are on the crystal's structure and ground state.", "The magnetic order is undecided, since the lowest states are too close to rank with confidence. DFT often gives a metal weak moments that the real one lacks, so this one's may not be real."]}, "run_times": {"this_calculation": ["r²SCAN relaxation in a fixed cell for the elastic constants, 9 runs (16 atoms, 1,372 k-points, spin-polarised): from 2.6 min (5 steps) to 15 min (8 steps) on 16 vCPUs, summing to 86 min.", "r²SCAN relaxation in a fixed cell for the elastic constants, 4 runs (16 atoms, 1,372 k-points, spin-polarised, 8 steps): 87 min to 2.2 h each on 16 vCPUs (Intel Xeon), summing to 7.5 h.", "r²SCAN single point for the elastic constants (16 atoms, 1,372 k-points, spin-polarised): 3.6 min on 16 vCPUs (Intel Xeon).", "r²SCAN relaxation in a fixed cell for the elastic constants, with its SCF unconverged, 4 runs (16 atoms, 1,372 k-points, spin-polarised): from 55 min to 3.3 h (1 step) on 16 vCPUs (Intel Xeon), summing to 8.0 h.", "Together these used 272 vCPU-hours."]}}